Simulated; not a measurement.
{"formula": "Cu3AsS4", "space_group": "Pmn2_1", "property": "surface energy and band edges", "of": {"face": "(0 1 0)", "termination": "CuAsS2, with Cu2S2 at 1.08 Å beneath it as cut"}, "method": {"name": "r²SCAN on a slab, with HSE06 for the band edges that are marked so", "program": "dft", "known_error": "In our tests on ten faces, ionisation energies were on average 0.4 eV off in HSE06 and 0.8 in r²SCAN, and up to 1.1 and 1.7 too low (MgO), and seven faces' affinities 0.3 and 0.4 eV off on average, and up to 0.9 and 1.2; the surface energy is untested."}, "notes": ["The band edges given are the crystal's own.", "Broken As–S bonds may be left dangling, and a face that rebonds can have a far lower energy and other band edges.", "The surface stress is rough: in our test on one face of a metal, it went from 0.8 to 1.9 N/m with the mesh and the thickness.", "The cut breaks 4.4 As–S (2.24 Å) and 4.4 Cu–S (2.29 Å) bonds per nm², for the two new faces together.", "The slab is bare and stoichiometric. A learned potential (PET-OMat) chose its cut and starting positions, from which r²SCAN relaxed it, with its middle held. A reconstruction may have been missed.", "The remaining notes are on the crystal's structure and ground state.", "r²SCAN puts Cu's and Ag's filled d levels too high, so such a compound's gap is typically 0.6 to 1.1 eV too narrow, and can close."], "caution": "Some of these results are doubtful; see the notes after them.", "values": {"surface_energy_J_per_m2": 0.34, "ionisation_energy_eV": 5.53, "electron_affinity_eV": 5.37, "ionisation_energy_hse06_eV": 5.98, "electron_affinity_hse06_eV": 5.04, "work_function_eV": 5.61, "gap_at_face_eV": 0.0, "tensile_surface_stress_averaged_over_directions_N_per_m": 1.3, "outer_atoms_move_out_from_slab_middle_A": {"S": {"least": -0.14, "greatest": 0.17}, "As": 0.25, "Cu": -0.56}}, "structure": {"cell": {"a": 7.373, "b": 6.407, "c": 6.127}, "sites": [["Cu", "2a", 0, 0.1595, 0], ["Cu", "4b", 0.2494, 0.3285, 0.5047], ["As", "2a", 0, 0.83, 0.498], ["S", "2a", 0, 0.1575, 0.3719], ["S", "2a", 0, 0.8268, 0.8646], ["S", "4b", 0.2489, 0.6626, 0.3747]], "relaxed_in": "r²SCAN", "starting_structure": "a measured one from the Crystallography Open Database", "slab": {"atoms": 48, "thickness_A": 19.2, "surface_cell": {"a": 6.13, "b": 7.37, "gamma": 90.0}}}, "ground_state": {"method": "r²SCAN", "program": "dft", "energy_above_hull_meV_per_atom": 24, "magnetic_order": "none"}, "notes_on_the_results": {"notes": ["The face has states of its own at the Fermi level. Moments or a larger reconstruction could open a gap and lower the energy.", "HSE06 was run on a mesh that is coarse for a slab with no gap, so its band edges are less sure.", "Another cut of this face gives 0.29 J/m²."]}, "run_times": {"this_property": ["The learned potential PET-OMat, first guess at the structure, which DFT may not use (16 atoms): 8 s on 4 vCPUs (AMD EPYC).", "The learned potential PET-OMat, screening and relaxations of candidate slabs, 3 runs (at most 128 atoms): from 48 s (1 face) to 8.1 min (13 faces) on 16 vCPUs (AMD EPYC), summing to 9.9 min.", "r²SCAN relaxation in a fixed cell, 10 runs (cell with vacuum): from 25 s (32 atoms, 12 k-points, 4 steps) to 1.9 min (48 atoms, 36 k-points, 5 steps) on 16 vCPUs (AMD EPYC), summing to 10 min.", "r²SCAN single point, 13 runs: from 18 s (48 atoms, 6 k-points, cell with vacuum) to 4.3 min (48 atoms, 72 k-points, cell with vacuum) on 16 vCPUs, summing to 20 min.", "r²SCAN single point, 6 runs: from 26 s (16 atoms, 105 k-points) to 71 s (32 atoms, 20 k-points, cell with vacuum) on 4 vCPUs (AMD EPYC), summing to 4.2 min.", "r²SCAN single point with band energies, 2 runs (cell with vacuum): 71 s (48 atoms, 20 k-points, bands at 16 k-points) and 2.3 min (80 atoms, 15 k-points, bands at 14 k-points) on 16 vCPUs (AMD EPYC).", "r²SCAN single point with band energies, 2 runs (16 atoms, bands at 1 k-point): 18 s (64 k-points) and 27 s (54 k-points) on 4 vCPUs.", "HSE06 single point with band energies, 2 runs (16 atoms, 54 k-points): 46 s (bands at 2 k-points) and 66 s (bands at 4 k-points) on 16 vCPUs.", "HSE06 single point, 5 runs: from 1.9 min (16 atoms, 54 k-points) to 4.5 h (48 atoms, 6 k-points, cell with vacuum) on 16 vCPUs, summing to 5.4 h.", "Together these used 99 vCPU-hours.", "These runs were for 4 cuts of its faces together."]}}